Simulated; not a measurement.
{"formula": "Y5AuSb2", "space_group": "Pnma", "property": "relaxed structure and formation energy", "method": {"name": "r²SCAN+rVV10", "program": "our DFT code", "known_error": "On compounds with a large volume per atom in our tests, it missed measured formation enthalpies by 0.06 eV per atom and volumes by 1.7% on average. Its competing phases and elements may have used any of our builds. Put on one zero, their energies agreed within 0.13 meV per atom in nine of ten, but about one magnetic run in fifty ended in another state."}, "notes": ["A learned potential took the relaxation's first steps, and DFT finished it. No distortion of lower symmetry was looked for, except any that an order of spins or orbitals brings, so the crystal may be unstable against one.", "The values with spin–orbit coupling rest on a further run, with no atom moved and the spins started along c. All the others leave it out. In our tests on six compounds, our DFT code and VASP differed by 0.01 eV per atom on average in the coupling's effect on the formation energy.", "The hull is built from a list of measured and predicted phases of these elements, in the same method. Most of those were relaxed by a learned potential and then loosely by DFT, which in a few left the potential's cell as it was.", "In our tests the cohesive energies of 22 transition metals missed by 0.4 eV per atom on average, and a compound carries its elements' errors in proportion.", "The states at the Fermi level are averaged over about 0.1 eV.", "A label such as Y1 counts that element's sites, in the structure's order.", "The formation energy is relative to hcp Y (ferromagnetic in r²SCAN+rVV10, unlike the real metal; the moments lower that metal by about 40 meV per Y atom), fcc Au and rhombohedral Sb.", "Our list of phases has no other structure of this formula, so none was compared."], "caution": "Some of these results are doubtful; see the notes after them.", "values": {"formation_energy_eV_per_atom": -0.994, "energy_above_hull_meV_per_atom": 2, "cohesive_energy_eV_per_atom": 4.88, "band_gap_eV": 0.0, "states_at_fermi_level_per_eV_per_atom": 0.75, "unenhanced_sommerfeld_coefficient_mJ_per_K2_per_mol_of_atoms": 1.77, "density_g_per_cm3": 6.7, "volume_Å3_per_atom": 27.44, "magnetic_order": "ferromagnetic", "kind_of_order_is_decided_in_this_method": false, "net_moment_μB_per_formula_unit": 1.22, "formation_energy_with_spin_orbit_eV_per_atom": -1.01, "band_gap_with_spin_orbit_eV": 0.0, "states_at_fermi_level_with_spin_orbit_per_eV_per_atom": 0.76, "dimensions_of_bonding": 3, "is_polar": false, "nearest_neighbours_Å": {"Y–Au": 2.87, "Y–Sb": 3.13}, "neighbours": {"Y1": "1 Au at 3.01 Å, 4 Sb (2 at 3.13 and 2 at 3.16 Å) and 6 Y at 3.47 to 3.62 Å", "Y2": "2 Au at 2.91 and 3.79 Å, 4 Sb (2 at 3.16 and 2 at 3.20 Å) and 2 Y at 3.51 and 3.62 Å", "Y3": "1 Au at 2.90 Å, 4 Sb (2 at 3.22 and 2 at 3.24 Å) and 2 Y at 3.60 Å", "Y4": "2 Au at 2.87 and 3.03 Å, 3 Sb (1 at 3.29, 1 at 3.32 and 1 at 3.61 Å) and 5 Y at 3.47 to 3.62 Å", "Au": "8 Y (7 at 2.87 to 3.03 and 1 at 3.79 Å)", "Sb": "9 Y at 3.13 to 3.61 Å"}, "lowest_mixture_of_other_formulas": [{"formula": "Y5Sb3", "space_group": "P6_3/mcm", "share_of_atoms": 0.667, "formation_energy_eV_per_atom": -1.117, "structure_is_from": "the Materials Project"}, {"formula": "Y2Au", "space_group": "Pnma", "share_of_atoms": 0.25, "formation_energy_eV_per_atom": -0.695, "structure_is_from": "the Materials Project"}, {"formula": "YAu", "space_group": "Cmcm", "share_of_atoms": 0.083, "formation_energy_eV_per_atom": -0.939, "structure_is_from": "the Materials Project"}], "energy_above_that_mixture_meV_per_atom": 2}, "structure": {"cell": {"a": 12.16, "b": 8.992, "c": 8.029}, "sites": [["Y", "4c", 0.0014, 0.25, 0.0394], ["Y", "4c", 0.2167, 0.25, 0.3305], ["Y", "4c", 0.2986, 0.25, 0.8587], ["Y", "8d", 0.0702, 0.0487, 0.6851], ["Au", "4c", 0.4833, 0.25, 0.0866], ["Sb", "8d", 0.1738, 0.5076, 0.0628]], "relaxed_in": "r²SCAN+rVV10", "before_relaxation": {"source": "a guess, made by putting other elements into another crystal's structure, and relaxing or resizing it with learned potentials", "space_group": "Pnma", "cell": {"a": 12.164, "b": 9.097, "c": 8.041}, "sites": [["Y", "4c", 0.0021, 0.25, 0.0364], ["Y", "4c", 0.2203, 0.25, 0.3336], ["Y", "4c", 0.2973, 0.25, 0.8619], ["Y", "8d", 0.0701, 0.0496, 0.6831], ["Au", "4c", 0.4826, 0.25, 0.0907], ["Sb", "8d", 0.172, 0.5081, 0.0673]]}}, "notes_on_the_results": {"notes": ["The relaxed crystal is itself among the listed phases, one built by analogy with a form of Ce₅GeSb₂.", "The magnetic order is undecided, since the lowest states are too close to rank with confidence. DFT often gives a metal weak moments that the real one lacks, so this one's may not be real."]}, "run_times": {"relaxation_and_ground_state": ["The learned potential PET-MAD, first guess at the structure, which DFT may not use (32 atoms): 15 s on 4 vCPUs (AMD EPYC).", "Our DFT code, r²SCAN+rVV10 single point, 14 runs: from 16 s (32 atoms, 36 k-points, light settings) to 6.8 min (64 atoms, 24 k-points, spin-polarised, light settings) on 16 vCPUs, summing to 26 min.", "Our DFT code, r²SCAN+rVV10 relaxation, 2 runs (32 atoms, 54 k-points): 68 s (6 steps) and 1.9 min (spin-polarised, 7 steps) on 16 vCPUs.", "Our DFT code, r²SCAN+rVV10 single point with band energies (32 atoms, 96 k-points, bands at 72 k-points, spin-polarised): 2.1 min on 16 vCPUs (AMD EPYC).", "Our DFT code, r²SCAN+rVV10 single point with density of states (32 atoms, 24 k-points, 192-point k-mesh for the density of states, spin-polarised): 1.7 min on 16 vCPUs (Intel Xeon).", "Our DFT code, r²SCAN+rVV10+SOC single point with density of states (32 atoms, 24 k-points, 192-point k-mesh for the density of states): 11 min on 16 vCPUs (Intel Xeon).", "Together these used 12 vCPU-hours."]}}